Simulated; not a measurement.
{"formula": "Ba2YGaTe5", "space_group": "Cmc2_1", "property": "relaxed structure and ground state", "method": {"name": "r²SCAN0", "program": "dft", "in_general": "The crystal is relaxed with density functional theory in a plane-wave PAW code, using r²SCAN0, a hybrid of r²SCAN with a quarter of exact exchange, with spin. DFT starts from a learned potential's guess (PET-MAD or PET-OMat) where that lies near the starting structure, and from the starting structure too where the guess goes far. A few collinear magnetic orders are tried wherever a moment survives, and the relaxation keeps the starting symmetry unless such an order lowers it. All this is at 0 K, for perfectly ordered crystals, without zero-point energy, spin–orbit coupling, a Hubbard U or long-range dispersion forces. Here r²SCAN relaxes each crystal first and searches its magnetic orders. r²SCAN0 then relaxes it again on a coarser k-mesh, and its energy is corrected to the usual mesh by the change that r²SCAN shows between the two. In HSE06, where we tested it, that leaves an error of about 2 meV per atom in an insulator, and up to 20 in a metal. Where both functionals give a crystal no moments and a gap of over 0.15 eV, and r²SCAN shows that the coarser mesh displaces its structure, that is corrected in the same way.", "caveats": ["r²SCAN0 is meant for wide gaps. In our tests, those that it put under 5 eV were 0.8 eV too wide on average.", "Spin–orbit coupling, which is left out, may narrow this gap. In our tests on 257 tellurides, pooled over methods from PBE and r²SCAN to hybrids and G₀W₀, it took 0.2 eV off the gap in the median, and up to 0.6."]}, "structure": {"cell": {"a": 4.472, "b": 20.387, "c": 14.254}, "sites": [["Ba", "4a", 0, 0.1218, 0], ["Ba", "4a", 0, 0.1261, 0.3609], ["Y", "4a", 0, 0.2042, 0.6605], ["Ga", "4a", 0, 0.4388, 0.2597], ["Te", "4a", 0, 0.0462, 0.6539], ["Te", "4a", 0, 0.2963, 0.0162], ["Te", "4a", 0, 0.3133, 0.3137], ["Te", "4a", 0, 0.3505, 0.6791], ["Te", "4a", 0, 0.4999, 0.9164]], "relaxed_in": "r²SCAN0", "starting_structure": "a measured one from the Crystallography Open Database", "before_relaxation": {"space_group": "Cmc2_1", "cell": {"a": 4.441, "b": 20.035, "c": 14.053}, "sites": [["Ba", "4a", 0, 0.1209, 0], ["Ba", "4a", 0, 0.1275, 0.3618], ["Y", "4a", 0, 0.2049, 0.6622], ["Ga", "4a", 0, 0.4413, 0.2583], ["Te", "4a", 0, 0.0449, 0.6501], ["Te", "4a", 0, 0.296, 0.0171], ["Te", "4a", 0, 0.3128, 0.3164], ["Te", "4a", 0, 0.3527, 0.6797], ["Te", "4a", 0, 0.4982, 0.919]]}}, "values": {"volume_Å3_per_atom": 36.1, "density_g_per_cm3": 5.48, "formation_energy_eV_per_atom": -1.682, "band_gap_eV": 1.98, "least_direct_gap_eV": 1.98, "magnetic_order": "none"}, "measured": ["Measured at 153 K: a = 4.441 Å, b = 20.035 Å and c = 14.053 Å (Yin et al., Inorganic Chemistry, 2012; COD 4330899). The relaxed volume is 3.9% larger. In the measured cell, the relaxed fractional coordinates put every atom within 0.07 Å of its measured place."], "notes_on_the_results": {"notes": ["Relaxed Ba₂YGaTe₅: space group Cmc2_1, 18 atoms in the primitive cell, 36.10 Å³ per atom, 5.48 g/cm³", "Neighbours: Ba1 has 8 Te at 3.44 to 4.07 Å. Ba2 has 7 Te at 3.46 to 3.88 Å [2 more Te at 4.48 to 4.59 Å]. Y has 6 Te at 3.00 to 3.22 Å [YTe₆ octahedron, angles 85 to 95°]. Ga has 4 Te (1 at 2.56, 1 at 2.67 and 2 at 2.71 Å) [GaTe₄ tetrahedron, angles 102 to 115°]. Te1 has 2 Ga at 2.71 Å (111° apart), 1 Y at 3.22 Å and 1 Ba at 4.07 Å. Te2 has 2 Y at 3.04 Å (95° apart) and 3 Ba (2 at 3.52 and 1 at 3.56 Å). Te3 has 1 Ga at 2.67 Å, 2 Y at 3.15 Å and 3 Ba (2 at 3.71 and 1 at 3.88 Å). Te4 has 1 Y at 3.00 Å and 4 Ba (2 at 3.44 and 2 at 3.46 Å). Te5 has 1 Ga at 2.56 Å and 4 Ba (2 at 3.50 and 2 at 3.55 Å). The shortest Y–Ga distance is 3.94 Å.", "Formation energy: −1.682 eV per atom, from bcc Ba (space group Im-3m), hcp Y (space group P6_3/mmc, antiferromagnetic in the lowest state that our search found in r²SCAN0, unlike the real metal), α-Ga (space group Cmce) and trigonal Te (space group P3_121).", "Magnetism: no moments.", "r²SCAN had relaxed the crystal to 36.34 Å³ per atom.", "Band gap (r²SCAN0): 1.98 eV, direct, at Γ. Spin–orbit coupling, which is left out, may narrow this gap. In our tests on 257 tellurides, pooled over methods from PBE and r²SCAN to hybrids and G₀W₀, it took 0.2 eV off the gap in the median, and up to 0.6. On this structure r²SCAN's gap is 0.81 eV, and direct. r²SCAN0 is meant for wide gaps. In our tests, those that it put under 5 eV were 0.8 eV too wide on average."]}, "run_times": {"this_calculation": ["r²SCAN single point, 2 runs (18 atoms, 20 k-points): 36 s and 77 s (spin-polarised) on 4 vCPUs (Intel Xeon).", "r²SCAN single point, 2 runs (18 atoms, 80 k-points): 26 to 31 s each on 16 vCPUs.", "r²SCAN relaxation, 2 runs (18 atoms): 30 s (40 k-points, 7 steps) and 33 s (81 k-points, 2 steps) on 16 vCPUs.", "r²SCAN0 relaxation (18 atoms, 20 k-points, 6 steps): 2.4 min on 32 vCPUs (AMD EPYC).", "r²SCAN single point with band energies, 2 runs (18 atoms, 40 k-points): 19 s (bands at 16 k-points) and 68 s (bands at 66 k-points) on 16 vCPUs.", "r²SCAN0 single point (18 atoms, 24 k-points): 34 s on 32 vCPUs (AMD EPYC).", "r²SCAN0 single point with band energies (18 atoms, 24 k-points, bands at 1 k-point): 62 s on 32 vCPUs (Intel Xeon).", "Together these used 3.2 vCPU-hours."]}}